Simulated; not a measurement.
{"formula": "Ba4YCo3O12", "space_group": "Cm", "property": "orbital make-up of the electronic states", "method": {"name": "r²SCAN+U (U = 2.3 eV on Co), with Löwdin's projections of the states", "program": "our DFT code", "known_error": "In our tests on eleven compounds of Cr to Ni, VASP's U, which acts on other orbitals than our DFT code's, gave the d states 1 to 9 points more of the valence edge, in one made the lowest empty state another band's, and moved the d states' centre up by up to 0.4 eV and the anion's p down by up to 0.6 in the five where those were compared, while another choice of orbitals often changes a share by 10 to 60% of itself."}, "notes": ["Our DFT code projects the states on free atoms' orbitals, made orthogonal by Löwdin's method, and our own script averages over energy, so counts and shares are approximate.", "A shell's centre is the mean energy of the middle 80% of its filled states, over all its element's atoms, and its marks are the means around their 10% and 90% points. Its count includes its share of the bonds, so a formally empty shell has one too.", "What a shell has below the lowest energy that is counted, as in the 2s bands of N, O and F, is left out, so its count can be short.", "Energies are from the valence-band top, and states are counted down to −12 eV, or −17 for Ba 5p. A shell may have gaps between its marks, so its centre is a mean and needn't be a level. Weight in a distant band can pull a mark far out, and the centre too.", "The U lowers the filled states of the shell that it acts on and raises the empty ones, so these figures depend on its size.", "The shares of the highest filled and the lowest empty state are means over any states that are degenerate with them. Those within 0.3 eV can differ, since a flatter band nearby can outweigh that state.", "The rest of the states lies in shells that aren't named, such as most elements' outer s, or in no orbital, as between the atoms. Most metals' empty p shells aren't projected on, so their neighbours' counts and shares take in part of that weight.", "The empty d shell of Ba is projected on for the shares, and not for the counts.", "The d shells of Ba and Y are wide enough to take in part of the neighbours' states, so their weight in the filled states can be too high.", "These states are calculated without spin–orbit coupling, which would split Ba 5p.", "The remaining notes are on the crystal's structure and ground state.", "In our tests on oxides, the gap in r²SCAN with a U missed measured ones by 0.5 eV on average, and was about as often too wide as too narrow.", "r²SCAN+U can choose the wrong magnetic order, or give one to a crystal that really has none.", "With a U, an order of the d orbitals can distort a crystal far more than it really does."], "caution": "The crystal's structure or ground state is in some doubt; see the notes after the results.", "values": {"filled_shells": {"Ba 5p": {"electrons_per_atom": 5.9, "centre_eV": -10.84, "lower_mark_eV": -11.1, "upper_mark_eV": -9.9}, "Y 4d": {"electrons_per_atom": 1.4, "centre_eV": -2.77, "lower_mark_eV": -6.8, "upper_mark_eV": -1.0}, "Co 3d": {"electrons_per_atom": 6.9, "centre_eV": -3.97, "lower_mark_eV": -6.1, "upper_mark_eV": -0.9}, "O 2p": {"electrons_per_atom": 5.0, "centre_eV": -2.3, "lower_mark_eV": -4.9, "upper_mark_eV": -0.6}}, "shares_within_0.3_eV_of_the_valence_band_top_percent": {"O 2p": 70, "Co 3d": 25, "Ba 5d": 2, "the rest": 2}, "shares_within_0.3_eV_of_the_conduction_band_bottom_percent": {"Co 3d": 59, "O 2p": 36, "Ba 5d": 3, "Y 4d": 1, "the rest": 2}, "shares_of_the_highest_filled_state_percent": {"O 2p": 65, "Co 3d": 31, "Ba 5d": 1, "the rest": 2}, "shares_of_the_lowest_empty_state_percent": {"Co 3d": 62, "O 2p": 32, "Ba 5d": 3, "Y 4d": 1, "the rest": 2}, "other_spins_edge_below_the_valence_band_top_eV": 0.23, "other_spins_edge_above_the_conduction_band_bottom_eV": 0.81, "top_and_bottom_have_opposite_spins": false}, "structure": {"cell": {"a": 9.969, "b": 5.758, "c": 10.035, "beta": 109.79}, "sites": [["Ba", "2a", 0, 0, 0], ["Ba", "2a", 0.1554, 0, 0.4587], ["Ba", "2a", 0.4137, 0, 0.2347], ["Ba", "2a", 0.5704, 0, 0.7125], ["Y", "2a", 0.2857, 0, 0.8535], ["Co", "2a", 0.6985, 0, 0.0882], ["Co", "2a", 0.7864, 0, 0.349], ["Co", "2a", 0.8696, 0, 0.6114], ["O", "2a", 0.054, 0, 0.7123], ["O", "2a", 0.5067, 0, 0.9852], ["O", "2a", 0.6845, 0, 0.4791], ["O", "2a", 0.8906, 0, 0.2228], ["O", "4b", 0.1727, 0.2833, 0.2257], ["O", "4b", 0.2375, 0.2678, 0.9823], ["O", "4b", 0.3258, 0.2677, 0.7125], ["O", "4b", 0.3982, 0.2831, 0.4755]], "relaxed_in": "r²SCAN+U (U = 2.3 eV on Co)", "starting_structure": "a guess, made by putting other elements into another crystal's structure, and relaxing or resizing it with learned potentials"}, "ground_state": {"method": "r²SCAN+U", "program": "our DFT code", "energy_above_hull_meV_per_atom": 19, "magnetic_order": "ferromagnetic"}, "notes_on_the_results": {"notes": ["The highest energy at which Ba 5p holds most of the states is −10.43 eV, and the next band begins 3.45 eV above that.", "The remaining notes are on the crystal's structure and ground state.", "The crystal's relaxation began in space group C2/m with 20 atoms in the primitive cell, and didn't keep that symmetry.", "The electrons with a U may settle in several states, and this is the lowest that a search found in this cell."]}, "run_times": {"this_property": ["Our DFT code, r²SCAN+U single point with density of states, 2 runs (40 atoms, 45 k-points, 360-point k-mesh for the density of states, spin-polarised): 18 to 21 min each on 16 vCPUs (AMD EPYC).", "Of these, the runs added for the analysis of the shells (methods run: r²SCAN+U) used 5.5 vCPU-hours.", "Of these, the runs added for the analysis of the band edges (methods run: r²SCAN+U) used 4.8 vCPU-hours.", "A calculation may also rest on runs that weren't added for it."]}}